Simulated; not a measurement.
{"formula": "Hf2Co2Cu", "space_group": "Immm", "property": "electric field gradients and quadrupole couplings", "method": {"name": "r²SCAN", "program": "dft", "known_error": "In our tests on 74 crystals, none a known magnet or with a U, 83 quadrupole couplings lay typically 10% from the measured ones, but small ones can be far off, and in four salts with nearly degenerate d orbitals Fe's Mössbauer splittings were mostly 1.6 to 3 times too large."}, "notes": ["The gradients are for atoms at rest. Vzz is the tensor's principal value of largest size. A coupling is the size of eQVzz/h, for the isotope's tabulated quadrupole moment Q (Stone, IAEA, INDC(NDS)-0833, 2021).", "Spin–orbit coupling is left out, which can move the gradients at and beside Hf. In our tests it moved some heavy elements' by next to nothing, and Bi's in Bi₂Se₃ by over half.", "The gradients are those of the magnetic state, whose order, uneven filling of the orbitals or slight distortion can give a site a gradient or an asymmetry that the structure's symmetry forbids. Where it makes a site's atoms differ, the largest is given. An NQR line leaves out the hyperfine field of that order, which would split it.", "The remaining notes are on the crystal's structure and ground state.", "r²SCAN puts the magnetic metals Cr, Fe and Co too low in energy beside many of their compounds, so one that has been made can seem unstable, most of all where that element is among its competing phases.", "r²SCAN can give a metal moments that are too large, or that the real one lacks, and can choose the wrong order."], "caution": "Some of these results are doubtful; see the notes after them.", "values": {"sites": {"Hf": {"Vzz_1e21_V_per_m2": -7.69, "asymmetry": 0.58, "isotope": "177Hf", "quadrupole_coupling_size_MHz": 627, "highest_NQR_line_MHz": 130}, "Co": {"Vzz_1e21_V_per_m2": -0.21, "asymmetry": 0.78, "isotope": "59Co", "quadrupole_coupling_size_MHz": 2.18, "highest_NQR_line_MHz": 0.436}, "Cu": {"Vzz_1e21_V_per_m2": 5.26, "asymmetry": 0.83, "Vzz_axis": "along c", "isotope": "63Cu", "quadrupole_coupling_size_MHz": 28.0, "highest_NQR_line_MHz": 15.5}}}, "structure": {"cell": {"a": 4.028, "b": 5.079, "c": 7.352}, "sites": [["Hf", "4i", 0, 0, 0.2896], ["Co", "4g", 0, 0.2836, 0], ["Cu", "2b", 0, 0.5, 0.5]], "relaxed_in": "r²SCAN", "starting_structure": "a calculated one from the Alexandria database"}, "ground_state": {"method": "r²SCAN", "program": "dft", "energy_above_hull_meV_per_atom": 118, "magnetic_order": "antiferromagnetic"}, "notes_on_the_results": {"notes": ["By Löwdin's projections, Cu's d orbitals hold 9.67 electrons, and dxy + dx²−y² − (dxz + dyz)/2 − dz² is −0.04, with z along the axis of Vzz. These counts move charge from anions to cations, so they compare only between sites with like neighbours, and to about 0.03 electron. A positive imbalance makes Vzz more positive, but uneven p orbitals, which aren't counted, often outweigh it.", "At Hf and Co, a coarser mesh of k-points may change the gradient by up to a quarter, or by 0.04 × 10²¹ V/m² where it is small.", "Where the asymmetry is near 1, Vzz's sign and axis say little."]}, "run_times": {"this_property": ["r²SCAN single point with electric field gradients, 2 runs (10 atoms, spin-polarised): 59 s (1,188 k-points) and 2.1 min (2,640 k-points) on 16 vCPUs (AMD EPYC).", "r²SCAN single point (10 atoms, 576 k-points, spin-polarised): 51 s on 16 vCPUs (AMD EPYC).", "Together these used 63 vCPU-minutes."]}}